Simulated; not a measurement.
{"film": "amorphous In–Ga–Zn oxide (In:Ga:Zn = 4:1:1)", "defect": "one added F", "series": "Added F atoms in amorphous In–Ga–Zn oxide (In:Ga:Zn = 4:1:1), from site to site", "method": "Plane-wave PAW DFT in our DFT code, at the one k-point (¼, ¼, ¼) and at the film's own fixed lattice. r²SCAN found the structures, with the middle of a smooth cutoff at 330 eV in the searches and then at 540 eV. HSE06, DD-PBE0 and HISS are single points at those structures, at 510 eV. DD-PBE0 has 1/ε∞ = 0.257 of exact exchange, by the film's calculated ε∞, and HISS is a double range-separated hybrid. An even number of electrons was relaxed without spin, and then tested for a lower magnetic state in r²SCAN, but not in the hybrids. \"HSE06, relaxed\" is no single point, but has each structure converged again in HSE06. At each charge DFT relaxed starting structures about the site. Where a first round of those gave a form of the wanted sort, with an even number of electrons, a learned potential proposed more. The lowest form of that sort was taken, which needn't be the lowest in the cell. Where hops were searched, it then settled, step by step, into any lower minimum that it reaches with its charge kept, either over less than 0.2 eV or, if that minimum is no hop away, by a way no higher than its lowest hop. The film wasn't annealed about it. Only the ion F⁻ was searched, between the film's atoms or in the place of an O that it pushes out. The first starts lay within about 3.5 Å of the chosen O, and were followed wherever they relaxed to. A formation energy has the Fermi level at the same method's conduction edge, counts F from ½F₂ at rest, and has Kumagai and Oba's correction for a charge's images. The edges are from a 2×2×2 mesh through Γ. Electrons that spread over more than a quarter of the atoms are the band's, and give no value. Atoms' charges and spins, lengths and harmonic wavenumbers are r²SCAN's, the last with all but the defect's own atoms held. A free energy adds the ideal gases, those atoms' modes and an O₂'s spin states, less the chosen O's three modes for each O of the film that those atoms include or replace, and no other change in the film's vibrations or edges. To see whether the glass itself had relaxed, each of r²SCAN's forms was undone and relaxed, which can miss a gain. A form one hop away wasn't, and may include one. It's the end of a hop that was recorded, and others may end lower. In, Ga and Zn count as bonded to O, F or N within 2.65, 2.35 and 2.5 Å, and to Cl within 0.35 more. Two anions are bonded within 2.1 Å, or 2.3 with Cl. A metal's count of O leaves out an added O₂. Its bond to O is broken or made if it passes that length by 0.15 Å on both sides. Coordinates are in Å from the middle of the defect's anions, or from the O that has most of a lone hole, as are a form's distances to the chosen site and to other forms. The film's change leaves out any atom that is added or taken out, with its bonds.", "film's_making": "The film is modelled by 7 cubic, periodic and stoichiometric cells of 174 atoms, with no surface and no hydrogen of their own. A learned potential cooled each from a melt, at 10 K/ps from 1,900 to 700 K, at no pressure. 1 more of this film's cells was dropped for beginning to crystallise. r²SCAN relaxed the cells to zero pressure, though a cube keeps a shear stress of about 1 GPa, and aged them: it put a vacancy (neutral, and +2) or a proton at each O, or a hydride beside each metal atom, relaxed, undid that and relaxed again, and kept any form that was over 0.04 eV lower with no O–O or metal–metal bond. A wider search can still find lower ones. A sputtered or ALD film isn't made so, and its structure may differ.", "known_errors": "At 30 sites of ten such defects in three compositions, r²SCAN's search was repeated with up to twice the starts and other random shakes. Of their 55 forms, 51 kept their energy within 0.05 eV. The other four differed by 0.3 to 0.5 eV (20 to 35% of r²SCAN's mean gap), two each way, so a search can miss a lower form. In cells four times as large, relaxed again in r²SCAN at the lower cutoff and with no new search, 55 formation energies moved by 0.13 eV, and 39 levels by 0.12 (root mean squares; both about 9% of that gap). Those of charged added O, of two holes and of two trapped electrons moved by up to 0.5. At the same structures, 16 r²SCAN levels differed in VASP by 0.04 eV, and 47 formation energies by 0.08 (root mean squares; 3 and 6% of that gap).", "lab_check": "No energy or level of this defect in an amorphous film was compared with a measurement, so those and their trends with composition are unchecked. In crystals, the enthalpies of making ZnF₂ and GaF₃ from their metals' oxides and F₂, with O₂ given off, were compared with measured ones, at 298 K and with r²SCAN's harmonic modes. HSE06's were 2.5% off (0.05 eV for each F; a root mean square), within our bar of 0.2 eV, r²SCAN's and DD-PBE0's 3%, and HISS's 6%. HSE06's gap of amorphous InGaZnO₄ is 21% under measured ones, and DD-PBE0's and HISS's are 8 to 9% over.", "cell": {"atoms": "In48 Ga12 Zn12 O102", "side_Å": 13.05, "film's_density_g/cm³": 6.37}, "site": "cell 4, site 133, an O that was chosen at random, apart from its cell's others", "cell's_gap_eV": {"r²SCAN": 1.27, "HSE06": 2.29, "DD-PBE0": 3.04, "HISS": 3.21, "HSE06, relaxed": 2.35}, "calculated_static_permittivity_in_the_correction": 14.0, "charges": [{"charge": "−1", "starting_structures": "45", "it_is": "a fluoride ion", "its_anions": [{"atom": "F", "its_metals_(and_how_many_O_each_has)": "In at 2.13 Å (5 O), In at 2.17 Å (5 O)", "Bader_charge_e": -0.8}], "from_the_chosen_site_Å": 2.82, "film's_change": {"furthest_move": "Zn by 0.70 Å", "move_over_0.5_Å": "1 Zn and 1 O", "bonds_broken": "1 Zn–O", "bonds_made": "1 Zn–O"}, "atoms_within_3.5_Å_xyz": "F 0.00 0.00 0.00; In -1.44 0.94 1.25; In 0.83 -1.47 1.36; Zn 2.07 0.82 -1.22; O 2.50 -0.32 0.43; O -1.45 -0.59 -2.09; O -0.26 -0.30 2.73; O 0.86 2.33 -1.31; O -2.83 -0.39 0.33; O -0.94 -2.67 0.89; O -1.97 2.24 -0.34; In -1.19 1.74 -2.15; O -0.10 2.44 1.98; In -2.21 -2.14 -0.82; O 2.14 -0.85 -2.33; O 1.63 -2.91 -0.03; In 0.23 -0.84 -3.34", "its_own_atoms'_wavenumbers_cm⁻¹": [380, 341, 210], "formation_energy_eV": {"r²SCAN": -3.07, "HSE06": -2.99, "DD-PBE0": -3.34, "HISS": -3.68, "HSE06, relaxed": -3.02}, "of_which_the_images'_correction_in_r²SCAN_eV": 0.09, "to_add_for_a_free_energy_eV": {"against": "1 bar of F₂", "100 °C": 0.33}}], "notes": ["At charge −1, the film doesn't go back once the defect is undone, but in r²SCAN stays 0.07 eV over where it began."], "note_on_the_runs": "A run of rough relaxations has up to four, with the time of all and the steps of the longest.", "run_times": ["rough r²SCAN relaxations of a search, in our DFT code, 13 runs (174 to 175 atoms): 76 to 1,395 s each on 4 vCPUs (AMD EPYC, Intel Xeon).", "relaxations with a learned potential, and not DFT (175 atoms): 4 s on one shared H100.", "r²SCAN relaxation and single point, in our DFT code, 2 runs (174 to 175 atoms): 169 to 756 s each on 8 vCPUs (AMD EPYC, Intel Xeon).", "single points in HSE06, DD-PBE0, HISS, with the search for lower states, in our DFT code (175 atoms): 56 s on one H100.", "HSE06 relaxation and single point, in our DFT code (175 atoms): 34 s on one H100.", "r²SCAN force constants by finite differences, in our DFT code, 2 runs (174 to 175 atoms): 301 to 330 s each on 8 vCPUs (AMD EPYC, Intel Xeon).", "the molecule F₂ in each method, with its modes, in our DFT code (2 atoms): 210 s on 8 vCPUs (Intel Xeon).", "rough r²SCAN relaxations of a search, in our DFT code (174 atoms): 46 s on 8 vCPUs (AMD EPYC).", "r²SCAN relaxation and single point, in our DFT code (174 atoms): 15 s on one H200.", "single points in HSE06, DD-PBE0, HISS, with the search for lower states, in our DFT code (174 atoms): 40 s on one H200.", "HSE06 relaxation and single point, in our DFT code (174 atoms): 21 s on one H200.", "single points in r²SCAN, HSE06, DD-PBE0, HISS, with the search for lower states, in our DFT code (174 atoms): 136 s on one H200.", "single points in HSE06, with the search for lower states, in our DFT code (174 atoms): 38 s on one H200."]}